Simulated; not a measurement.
{"formula": "BaAlSi", "space_group": "P6_3/mmc", "property": "plasma frequency and Fermi velocity", "method": {"name": "r²SCAN", "program": "The DFT code and BoltzTraP2 26.3.1", "known_error": "In our tests on 28 metals, its plasma frequencies missed the measured ones by 13% in the median and were mostly too high, most of all in the magnets Fe and FeSn, at 1.7 and 2.6 times the measured."}, "notes": ["BoltzTraP2 interpolated the bands from 845 irreducible k-points. The sums over the Fermi surface are at 300 K, without spin–orbit coupling. The plasma frequency is Drude's, unscreened. All electrons are taken to have one mean free path λ, which isn't calculated. Correlations that make electrons heavier are left out."], "values": {"plasma_frequency_eV": 3.31, "rms_fermi_velocity_1e5_m_per_s": 5.03, "resistivity_times_mean_free_path_1e-16_ohm_m2": 23.1, "lowest_plasma_frequency_eV": 2.09, "highest_plasma_frequency_eV": 3.77, "resistivity_times_mean_free_path_along_best_axis_1e-16_ohm_m2": 17.9, "resistivity_times_mean_free_path_along_worst_axis_1e-16_ohm_m2": 54.9}, "structure": {"cell": {"a": 4.304, "c": 20.839}, "sites": [["Ba", "2a", 0, 0, 0], ["Ba", "2b", 0, 0, 0.25], ["Al", "4f", "1/3", "2/3", 0.1255], ["Si", "4f", "1/3", "2/3", 0.6245]], "relaxed_in": "r²SCAN", "starting_structure": "a calculated one from the Alexandria database"}, "ground_state": {"method": "r²SCAN", "program": "dft", "energy_above_hull_meV_per_atom": 0, "magnetic_order": "none"}, "notes_on_the_results": {"notes": ["The plasma frequency is 3.77 eV in the ab plane and 2.09 along c, with a root mean square of 3.31. On their own k-mesh, these sums have 0.46 states per eV and atom at the Fermi level.", "The resistivity times λ is 17.9 × 10⁻¹⁶ Ω m² in the ab plane and 54.9 along c, with a harmonic mean of 23.1."]}, "run_times": {"this_property": ["r²SCAN single point with band energies (12 atoms, 162 k-points, bands at 32 k-points): 20 s on 4 vCPUs (AMD EPYC).", "r²SCAN single point with band energies, 8 runs (12 atoms, 162 k-points): from 10 s (bands at 81 k-points) to 37 s (bands at 320 k-points) on 16 vCPUs, summing to 2.5 min.", "BoltzTraP2, band interpolation and Boltzmann transport, 5 runs (12 atoms): from 3 s (5 bands, 144 irreducible k-points) to 14 s (6 bands, 845 irreducible k-points) on 4 vCPUs (AMD EPYC), summing to 30 s.", "Together these used 43 vCPU-minutes."]}}